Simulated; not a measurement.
{"formula": "MgIn2S4", "space_group": "Imma", "property": "relaxed structure and ground state", "method": {"name": "rev-vdW-DF2", "program": "VASP 6.6.1", "in_general": "The crystal is relaxed with density functional theory in VASP, a plane-wave PAW code, using rev-vdW-DF2, a nonlocal van der Waals functional, with spin. DFT starts from a learned potential's guess (PET-MAD or PET-OMat) where that lies near the starting structure, and from the starting structure too where the guess goes far. A few collinear magnetic orders are tried wherever a moment survives, and the relaxation keeps the starting symmetry unless such an order lowers it. All this is at 0 K, for perfectly ordered crystals, without zero-point energy, spin–orbit coupling or a Hubbard U. VASP gives the energies, forces and stresses, and our own optimiser moves the atoms and the cell, with the stress corrected for the finite cutoff.", "caveats": ["The real crystal is a cubic spinel that is mostly inverse, with Mg and In mixed on the octahedral sites. This is an ordered model of the wholly inverse one, in Imma, whose a and b axes lie at 45° to the cube's."]}, "structure": {"cell": {"a": 7.678, "b": 7.6, "c": 10.753}, "sites": [["Mg", "4a", 0, 0, 0], ["In", "4c", 0.25, 0.25, 0.25], ["In", "4e", 0, 0.25, 0.6149], ["S", "8h", 0, 0.0118, 0.2408], ["S", "8i", 0.2266, 0.25, 0.008]], "relaxed_in": "rev-vdW-DF2", "starting_structure": "a guess, made by putting its elements into the structure of NiFe2O4 from the Materials Project", "before_relaxation": {"space_group": "Imma", "cell": {"a": 7.584, "b": 7.587, "c": 10.657}, "sites": [["Mg", "4a", 0, 0, 0], ["In", "4c", 0.25, 0.25, 0.25], ["In", "4e", 0, 0.25, 0.6225], ["S", "8h", 0, 0.0135, 0.2477], ["S", "8i", 0.2404, 0.25, 0.0084]]}}, "values": {"volume_Å3_per_atom": 22.41, "density_g_per_cm3": 4.05, "formation_energy_eV_per_atom": -0.888, "band_gap_eV": 0.91, "least_direct_gap_eV": 0.91, "magnetic_order": "none"}, "notes_on_the_results": {"notes": ["Relaxed MgIn₂S₄: space group Imma, 14 atoms in the primitive cell, 22.41 Å³ per atom, 4.05 g/cm³", "Neighbours: Mg has 6 S (4 at 2.58 and 2 at 2.59 Å) [MgS₆ octahedron, angles 85 to 95°]. In1 has 6 S (2 at 2.61 and 4 at 2.64 Å) [InS₆ octahedron, angles 85 to 95°]. In2 has 4 S (2 at 2.48 and 2 at 2.52 Å) [InS₄ tetrahedron, angles 104 to 116°]. S1 has 3 In (1 at 2.52 and 2 at 2.64 Å) and 1 Mg at 2.59 Å. S2 has 2 In at 2.48 and 2.61 Å and 2 Mg at 2.58 Å. The shortest Mg–Mg distance is 3.80 Å, Mg–In 3.81 Å and In–In 3.84 Å.", "Formation energy: −0.888 eV per atom, from hcp Mg (space group P6_3/mmc), tetragonal In (space group I4/mmm) and orthorhombic S₈ (space group Fddd).", "Magnetism: no moments survive from a start with parallel spins.", "Band gap (rev-vdW-DF2): 0.91 eV, direct, at Γ."]}, "run_times": {"this_calculation": ["The learned potential PET-MAD, first guess at the structure, which DFT may not use (14 atoms): 12 s on 4 vCPUs (Intel Xeon).", "VASP, rev-vdW-DF2 single point, 2 runs (14 atoms): 75 s (16 k-points, spin-polarised, light settings) and 7.6 min (72 k-points) on 16 vCPUs.", "The learned potential PET-OMat, finite-difference Hessian to precondition DFT's relaxation (14 atoms): 10 s on 4 vCPUs (AMD EPYC).", "VASP, rev-vdW-DF2 relaxation (14 atoms, 3×3×3 k-mesh, 3 steps): 6.2 min on 16 vCPUs (Intel Xeon).", "VASP, rev-vdW-DF2 single point with band energies (14 atoms, 72 k-points, bands at 125 k-points): 13 min on 16 vCPUs (AMD EPYC).", "Together these used 7.6 vCPU-hours."]}}